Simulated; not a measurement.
{"formula": "YbBi2O4Cl", "space_group": "P4/mmm", "property": "dielectric response", "method": {"name": "r²SCAN finite displacements for the vibrations and the Born charges, by forces and Berry phases, and HSE06 perturbation theory for the electronic permittivity, at 0 K, in its magnetic order and averaged over that order's domains", "program": "dft", "known_error": "In our tests of this method on magnetic insulators in which HSE06 gave a value, most of them with a U, the electronic permittivity was typically 5% from the measured one (12 crystals, whose mean errors reached 10%), and the static one typically 7% (15, many measured at room temperature, whose mean errors reached 21%)."}, "notes": ["The indices and the reflectance, at normal incidence, hold well below the gap and above the vibrations, and the polarisability is by Clausius and Mossotti's relation. A single permittivity is a mean over directions, and the single index and the reflectance follow from the mean electronic permittivity. The principal indices are listed lowest first, and the birefringence is their spread.", "Tensors have x along a and y in the plane of a and b, and a Born tensor is that of the atom at its site's listed position, with a row for each direction of the field.", "The listed frequencies are harmonic, at Γ and transverse, with each degenerate set given once. Stability away from Γ wasn't calculated.", "The values leave out spin–orbit coupling.", "The remaining notes are on the crystal's structure and ground state.", "r²SCAN binds trivalent Yb too weakly, by about 0.6 eV for each Yb atom beyond its usual error, and divalent YbCl₂ by 0.4, in our tests against measurement. It also puts Yb's filled 4f levels too high, which narrows the gap of a compound of divalent Yb or closes it.", "Beside the open 4f shell of trivalent Ce, Eu or Yb, the gap in r²SCAN usually opens at the 4f levels, and was 4 to 8 times too narrow in our tests on five oxides.", "With spin–orbit coupling a gap in r²SCAN is usually too narrow, so it needn't be nearer the real one than the gap without.", "r²SCAN can choose the wrong magnetic order, or give one to a crystal that really has none."], "caution": "Some of these results are doubtful; see the notes after them.", "values": {"static_permittivity": 21.7, "electronic_permittivity": 4.88, "ionic_permittivity": 16.8, "refractive_index": 2.21, "principal_refractive_indices": [2.12, 2.251, 2.251], "birefringence": 0.131, "reflectance_below_the_gap": 0.142, "electronic_polarisability_Å3_per_formula_unit": 17.7, "static_permittivity_tensor": [[24.8, 0, 0], [0, 24.8, 0], [0, 0, 15.5]], "electronic_permittivity_tensor": [[5.07, 0, 0], [0, 5.07, 0], [0, 0, 4.49]], "born_charges_e": [{"site": "Yb", "mean": 3.76, "tensor": [[3.48, 0, 0], [0, 3.48, 0], [0, 0, 4.33]]}, {"site": "Bi", "mean": 4.23, "tensor": [[4.9, 0, 0], [0, 4.9, 0], [0, 0, 2.87]]}, {"site": "O", "mean": -2.58, "tensor": [[-3.62, 0, 0], [0, -2.08, 0], [0, 0, -2.03]]}, {"site": "Cl", "mean": -1.9, "tensor": [[-1.87, 0, 0], [0, -1.87, 0], [0, 0, -1.95]]}], "infrared_active_frequencies_cm-1": [99, 108, 109, 190, 285, 432, 477], "permittivity_that_each_adds": [6.72, 2.96, 0.04, 0.01, 5.97, 0.7, 0.41], "other_optical_frequencies_cm-1": [58, 127, 280, 320, 436, 471, 552], "highest_polar_longitudinal_frequency_cm-1": 560}, "structure": {"cell": {"a": 3.835, "c": 8.955}, "sites": [["Yb", "1a", 0, 0, 0], ["Bi", "2h", 0.5, 0.5, 0.2762], ["O", "4i", 0, 0.5, 0.1511], ["Cl", "1b", 0, 0, 0.5]], "relaxed_in": "r²SCAN", "starting_structure": "a measured one from the Crystallography Open Database"}, "ground_state": {"method": "r²SCAN", "program": "dft", "energy_above_hull_meV_per_atom": 0, "magnetic_order": "antiferromagnetic"}, "notes_on_the_results": {"notes": ["Perturbation theory here doesn't take r²SCAN with spin, so the electronic permittivity is HSE06's, on the same structure. The field's k-mesh was a little too coarse. So HSE06's response is corrected by half of the change that PBEsol+U shows from that mesh to a converged one, since HSE06's electronic permittivity changed by about that share in our tests. Uncorrected, the mean electronic permittivity is 4.86.", "Of the 16.8 that the ions add to the mean permittivity, 6.72 comes from the vibration at 99 cm⁻¹ (kinetic energy 78% Cl and 17% Bi), 5.97 from that at 285 cm⁻¹ (90% O) and 2.96 from that at 108 cm⁻¹ (85% Cl and 14% Yb). The polar vibrations' mean frequency, weighted by what each adds and taken over inverse squares, is 128 cm⁻¹.", "The lowest optical vibration's kinetic energy is 95% Bi, and the highest one's 96% O.", "Where the gap without exact exchange is narrow or closed, as it is here, HSE06's electronic permittivity can be far off.", "The structure's symmetry forbids piezoelectricity.", "For comparison, the crystal was relaxed again and calculated wholly in PBEsol, with a U of 5.4 eV on Yb. Its volume there is 2.3% smaller. Its gap on the k-mesh is then 1.37 eV. That gives a mean electronic permittivity of 5.86 and a static one of 23.1, with the lowest vibration at 57 cm⁻¹. That relaxation, and any run in PBEsol with phonons or Berry phases, count in this record's times, but not in its values."]}, "run_times": {"this_property": ["r²SCAN finite-difference Γ-point phonons with their ground state (16 atoms, 84 k-points, spin-polarised): 6.6 min on 16 vCPUs (AMD EPYC).", "r²SCAN single point with Berry-phase polarisation, 14 runs (16 atoms, 250 k-points, spin-polarised): 63 s to 5.4 min each on 16 vCPUs, summing to 53 min.", "HSE06 single point (16 atoms, 36 k-points, spin-polarised): 5.9 min on 16 vCPUs (Intel Xeon).", "HSE06 DFPT permittivity and Born charges with their ground state (16 atoms, 36 k-points, spin-polarised): 50 min on 32 vCPUs (Intel Xeon).", "PBEsol+U single point, 7 runs (16 atoms, spin-polarised): from 9 s (24 k-points, light settings) to 85 s (160 k-points) on 4 vCPUs, summing to 3.4 min.", "PBEsol+U search for the lowest filling of the orbitals, 3 runs (16 atoms, spin-polarised, light settings): from 14 s to 23 s (both of those: 8 k-points) on 4 vCPUs, summing to 51 s.", "PBEsol+U single point with band energies, 4 runs (16 atoms, 160 k-points, spin-polarised): from 18 s (bands at 27 k-points) to 39 s (bands at 64 k-points) on 16 vCPUs, summing to 1.7 min.", "PBEsol+U DFPT permittivity and Born charges with their ground state, 2 runs (16 atoms, spin-polarised): 2.9 min (36 k-points) and 5.2 min (84 k-points, 504-point k-mesh for the field's response in a reduced basis) on 16 vCPUs (Intel Xeon).", "PBEsol+U relaxation (16 atoms, 40 k-points, spin-polarised, 8 steps): 89 s on 4 vCPUs (AMD EPYC).", "PBEsol+U relaxation (16 atoms, 160 k-points, spin-polarised, 2 steps): 32 s on 16 vCPUs (AMD EPYC).", "PBEsol+U DFPT Γ-point phonons, permittivity and Born charges with their ground state (16 atoms, 84 k-points, 504-point k-mesh for the field's response in a reduced basis, spin-polarised): 17 min on 16 vCPUs (AMD EPYC).", "Together these used 52 vCPU-hours."]}}